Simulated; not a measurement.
{"formula": "SrCe3Ti4O12", "space_group": "Pm", "property": "effective masses", "method": {"name": "r²SCAN+U without spin–orbit coupling or phonons, as the bare bands' conductivity masses, averaged over each edge's carriers at 300 K", "program": "The DFT code and BoltzTraP2 26.3.1", "known_error": "Our tests don't cover masses that fail their checks, or that are from a gap under 0.1 eV."}, "notes": ["Carrier masses, by BoltzTraP2 on the DFT code's bands in r²SCAN+U without spin–orbit coupling, whose gap is 0.07 eV. They are averaged over the carriers in all of a band edge's valleys at 300 K, with one relaxation time. Below, k is in the reciprocal axes of the conventional cell. The figures in these notes are only a guide, and aren't given as values.", "These masses can depend strongly on the U, and with the same U two codes differed by a quarter in one of our tests. Real carriers in such a crystal may hop as small polarons, which are left out.", "The remaining notes are on the crystal's structure and ground state.", "In our tests on oxides, the gap in r²SCAN with a U missed measured ones by 0.5 eV on average, and was about as often too wide as too narrow.", "r²SCAN+U can choose the wrong magnetic order, or give one to a crystal that really has none."], "caution": "Some of these results are doubtful; see the notes after them.", "values": {"electron_mass_mₑ": null, "hole_mass_mₑ": null}, "structure": {"cell": {"a": 5.59, "b": 7.844, "c": 5.607, "beta": 90.26}, "sites": [["Sr", "1a", -0.0005, 0, -0.001], ["Ce", "1a", 0.4828, 0, 0.5008], ["Ce", "1b", 0.5018, 0.5, 0.4184], ["Ce", "1b", 0.9879, 0.5, 0.9161], ["Ti", "2c", 0.4931, 0.2471, 0.9619], ["Ti", "2c", 0.9941, 0.2488, 0.4617], ["O", "1a", 0.5547, 0, 0.9513], ["O", "1a", 0.9112, 0, 0.4583], ["O", "1b", 0.0699, 0.5, 0.4712], ["O", "1b", 0.414, 0.5, 0.9808], ["O", "2c", 0.2151, 0.2179, 0.7538], ["O", "2c", 0.2925, 0.2152, 0.2597], ["O", "2c", 0.7036, 0.2926, 0.6738], ["O", "2c", 0.7769, 0.2949, 0.1663]], "relaxed_in": "r²SCAN+U (U = 1 eV on Ce and 1.4 eV on Ti)", "starting_structure": "a guess, made by putting other elements into another crystal's structure, and relaxing or resizing it with learned potentials"}, "ground_state": {"method": "r²SCAN+U", "program": "dft", "energy_above_hull_meV_per_atom": 7, "magnetic_order": "ferromagnetic", "kind_of_order_is_decided_in_this_method": false}, "notes_on_the_results": {"notes": ["Electrons, whose edge lies at a point near k = (0.25, 0.5, 0.28): 0.25 mₑ along b, 5.16 at 13° from [10−1] and 7.05 at 13° from [101], with a harmonic mean of 0.68. Their density-of-states mass, that of one band with both spins which would hold as many carriers as all their valleys do, is 1.58 mₑ. At the edge's own wavevector, the next band of its spin lies 0.76 eV higher. Among the states within 0.1 eV of the edge, that vertical distance falls to about 0.41 eV. The other spin's edge lies about 0.61 eV higher.", "Holes, whose edge lies at a point near k = (0.27, 0.5, −0.23): 0.34 mₑ along b, 3.79 at 4° from [10−1] and 8.67 at 4° from [101], with a harmonic mean of 0.89. Their density-of-states mass, that of one band with both spins which would hold as many carriers as all their valleys do, is 1.83 mₑ. At the edge's own wavevector, the next band of its spin lies 0.51 eV lower. Among the states within 0.1 eV of the edge, that vertical distance falls to about 0.28 eV. The other spin's edge lies about 3.48 eV lower.", "With a gap under 0.1 eV the masses are unsure, since a slight error in the levels could close it, or change a light mass greatly.", "The remaining notes are on the crystal's structure and ground state.", "The magnetic order is undecided, since the lowest states are too close to rank with confidence."]}, "run_times": {"this_property": ["r²SCAN+U single point with band energies, 7 runs (20 atoms, 480 k-points, spin-polarised): from 8.6 min (bands at 76 k-points) to 16 min (bands at 257 k-points) on 16 vCPUs (Intel Xeon), summing to 87 min.", "BoltzTraP2, band interpolation and Boltzmann transport (20 atoms, 5 bands, 736 irreducible k-points): 27 s on 4 vCPUs (Intel Xeon).", "Together these used 23 vCPU-hours."]}}